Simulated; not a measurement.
{"formula": "SrAg2In", "space_group": "P6_3/mmc", "property": "Bader charges", "method": {"name": "r²SCAN, with Bader's analysis of the density", "program": "our DFT code", "known_error": "In our tests on over 100 crystals, our DFT code's and VASP's mean charges of an element differed by 0.01 e in the median, and by about 0.3 e at most, in perchlorates, where our DFT code's match a calculation with all the electrons."}, "notes": ["A Bader charge is not an oxidation state: in a salt it's usually smaller, and in an alloy it also counts how the atoms share the space.", "Our own script averages the atoms' charges, and gives any maximum of the density on a bond between two like atoms of a non-metal or metalloid to those atoms.", "Electrons between the atoms, as in an electride, count as an atom's unless the density has a maximum there."], "structure": {"cell": {"a": 4.8, "c": 10.472}, "sites": [["Sr", "2c", "1/3", "2/3", 0.25], ["Ag", "4f", "1/3", "2/3", 0.5564], ["In", "2a", 0, 0, 0]], "relaxed_in": "r²SCAN", "starting_structure": "a calculated one from the Alexandria database"}, "values": {"mean_charges_e": {"Sr": 1.41, "Ag": -0.66, "In": -0.09}, "mean_basin_volumes_Å3": {"Sr": 21.3, "Ag": 27.1, "In": 29.0}}, "ground_state": {"method": "r²SCAN", "program": "our DFT code", "energy_above_hull_meV_per_atom": 55, "magnetic_order": "none"}, "notes_on_the_results": {"notes": ["The remaining notes are on the crystal's structure and ground state.", "Another structure of this formula, one from Alexandria in space group Pnma, lies 14 meV per atom below the crystal."]}, "run_times": {"this_property": ["Our DFT code, r²SCAN single point with Bader charges (8 atoms, 500 k-points): 20 s on 4 vCPUs (Intel Xeon)."]}}